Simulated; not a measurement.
{"formula": "YV2Ga4", "space_group": "I4/mmm", "property": "electric field gradients and quadrupole couplings", "method": {"name": "r²SCAN", "program": "dft", "known_error": "In our tests on 74 crystals, none a known magnet or with a U, 83 quadrupole couplings lay typically 10% from the measured ones, but small ones can be far off, and in four salts with nearly degenerate d orbitals Fe's Mössbauer splittings were mostly 1.6 to 3 times too large."}, "notes": ["The gradients are for atoms at rest. Vzz is the tensor's principal value of largest size. A coupling is the size of eQVzz/h, for the isotope's tabulated quadrupole moment Q (Stone, IAEA, INDC(NDS)-0833, 2021).", "The gradients are those of the magnetic state, whose order, uneven filling of the orbitals or slight distortion can give a site a gradient or an asymmetry that the structure's symmetry forbids. Where it makes a site's atoms differ, the largest is given. An NQR line leaves out the hyperfine field of that order, which would split it.", "The remaining notes are on the crystal's structure and ground state.", "r²SCAN can give a metal moments that are too large, or that the real one lacks, and can choose the wrong order."], "caution": "Some of these results are doubtful; see the notes after them.", "values": {"sites": {"Y": {"Vzz_1e21_V_per_m2": 6.2, "asymmetry": 0.0}, "V": {"Vzz_1e21_V_per_m2": -4.48, "asymmetry": 0.0, "isotope": "51V", "quadrupole_coupling_size_MHz": 5.64, "highest_NQR_line_MHz": 1.21}, "Ga": {"Vzz_1e21_V_per_m2": -5.9, "asymmetry": 0.02, "Vzz_axis": "at right angles to c", "isotope": "69Ga", "quadrupole_coupling_size_MHz": 24.4, "highest_NQR_line_MHz": 12.2}}}, "structure": {"cell": {"a": 6.612, "c": 5.31}, "sites": [["Y", "2a", 0, 0, 0], ["V", "4d", 0, 0.5, 0.25], ["Ga", "8h", 0.3043, 0.3043, 0]], "relaxed_in": "r²SCAN", "starting_structure": "a calculated one, made by putting other elements into a structure from the Materials Project or the Crystallography Open Database and relaxing it with the learned potential PET-OMat"}, "ground_state": {"method": "r²SCAN", "program": "dft", "energy_above_hull_meV_per_atom": 0, "magnetic_order": "antiferromagnetic"}, "notes_on_the_results": {"notes": ["Among the atoms of Ga, Vzz lies along 2 different directions.", "By Löwdin's projections, Ga's p orbital along the axis of Vzz holds 0.89 electrons, and the two across it 0.76 each on average. These counts move charge from anions to cations, so they compare only between sites with like neighbours, and to about 0.03 electron. In our tests an imbalance of under 0.2 electron followed the gradient poorly.", "At Y and V, a coarser mesh of k-points may change the gradient by up to a quarter, or by 0.04 × 10²¹ V/m² where it is small."]}, "run_times": {"this_property": ["r²SCAN single point with electric field gradients, 2 runs (14 atoms, spin-polarised): 16 s (384 k-points) and 26 s (784 k-points) on 16 vCPUs (AMD EPYC).", "r²SCAN single point (14 atoms, 384 k-points, spin-polarised): 23 s on 16 vCPUs (AMD EPYC).", "Together these used 17 vCPU-minutes."]}}